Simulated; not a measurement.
{"formula": "PdGeS3", "space_group": "C2/m", "property": "vacancy", "of": {"defect": "S vacancy", "site": ["S", "4i", 0.3227, 0, 0.3543], "charge": 0}, "method": {"name": "r²SCAN+rVV10 supercell, relaxed in a fixed cell", "program": "dft", "known_error": "In 25 pure metals the vacancy's energy was 0.3 eV from the measured one on average and up to 1.1 eV off, and five vacancies other than O's in compounds with a gap were 0.2 to 1.1 eV too low; no alloy or metallic compound was checked, and of magnetic compounds only two oxides, whose O vacancies were 0.3 and 0.9 eV too high."}, "notes": ["It is in a supercell of 60 atoms that repeats every 10.4 Å.", "In the compound the chemical potential of S is at most its element's, and wherever it is lower, the vacancy costs less by as much.", "Only the neutral defect was calculated, though in a crystal with a gap a charged one may cost less.", "An element's sites are numbered in the order in which the structure lists them.", "The remaining notes are on the crystal's structure and ground state.", "The gap in r²SCAN+rVV10 is typically 20 to 30% too narrow, by our tests."], "structure": {"cell": {"a": 14.185, "b": 3.462, "c": 9.102, "beta": 106.76}, "sites": [["Pd", "4i", 0.1137, 0, 0.4724], ["Ge", "4i", 0.4145, 0, 0.1917], ["S", "4i", 0.1289, 0, 0.9679], ["S", "4i", 0.3227, 0, 0.3543], ["S", "4i", 0.4221, 0, 0.7073]], "relaxed_in": "r²SCAN+rVV10", "starting_structure": "a calculated one from the Materials Project"}, "values": {"formation_energy_with_its_atom_put_in_its_element_eV": 1.81, "the_same_with_no_atom_moved_eV": 2.71, "element_as": "orthorhombic S₈ (space group Fddd)", "change_of_net_moment_muB": 0.0}, "ground_state": {"method": "r²SCAN+rVV10", "program": "dft", "energy_above_hull_meV_per_atom": 0, "magnetic_order": "none"}, "notes_on_the_results": {"notes": ["Of the sites that DFT relaxed, the cheapest is S2.", "Relaxing moves the nearest atoms: 1 Ge by 0.61 Å inwards; 2 Pd by 0.18 Å inwards. The distances that shorten by 0.4 Å or more, to under 3.6 Å, are 2 Ge–Pd from 3.63 to 2.80 Å.", "The crystal's gap in r²SCAN+rVV10 is 1.33 eV, and the vacancy leaves no level deep in it, and no free electrons or holes. Its empty levels lie down to about 0.2 eV under the conduction band, and its filled levels lie in the valence band or near it, so any electrons that it frees lie that low, which doesn't rule out a deep donor.", "A learned potential (PET-OMat) gave DFT its first guesses, and found no other low minimum by pushing the atoms around this vacancy. From the undistorted crystal, DFT reached the same energy. Also relaxed: S3, 0.02 eV higher (its largest move is Ge's 0.63 Å and its shortest new contact is Ge–Pd at 2.82 Å); S1, 0.23 eV higher (its largest move is Ge's 0.26 Å and its shortest new contact is Ge–Ge at 2.94 Å)."]}, "run_times": {"this_property": ["The learned potential PET-OMat, relaxations of a supercell with a vacancy (59 atoms, 3 defect positions): 46 s on 16 vCPUs (Intel Xeon).", "r²SCAN+rVV10 relaxation in a fixed cell, 6 runs (9 k-points): from 28 s (59 atoms, 6 steps) to 44 s (59 atoms, 8 steps) on 16 vCPUs (AMD EPYC), summing to 3.6 min.", "r²SCAN+rVV10 single point, 15 runs (59 atoms): from 15 s (9 k-points) to 40 s (9 k-points, spin-polarised) on 16 vCPUs (AMD EPYC), summing to 7.5 min.", "r²SCAN+rVV10 single point, 2 runs (10 atoms): 10 s (90 k-points) and 14 s (54 k-points) on 4 vCPUs (AMD EPYC).", "Together these used 3.2 vCPU-hours.", "Its runs, timed or not, include those on the perfect crystal, but not any shared ones behind its element's energy."]}}